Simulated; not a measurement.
{"step": "CH3OH* → CH3* + OH*", "covered_by": "(CH3)3CN*, 5 in the cell, or 2.9 a nm²", "face": "Mo(110)", "about": "Part of a network of reactions for the thermal atomic layer deposition of Mo on itself. The slab was cut from the crystal at rev-vdW-DF2's lattice (a = 3.149 Å), and is 6.7 Å thick, with its lowest 50% of atoms held. In rev-vdW-DF2's tests of this slab with Cl, CO and an adatom, a finer k-mesh than the energies' moved an energy of adsorption by up to 0.03 eV (1.5%), a wider cell (where the site was the same) by 0.02 eV (0.8%), and more held layers by 0.02 eV (0.9%), where the percentages are of those energies' mean size. ", "method": "Plane-wave PAW DFT in our DFT code. rev-vdW-DF2 made the structures and vibrations, from starts that learned potentials proposed, and r²SCAN+rVV10, optB88-vdW and RPBE are single points on those structures. optB88-vdW is close kin to rev-vdW-DF2, so their agreement shows little. RPBE has no dispersion, so it binds large fragments too weakly, to the slab and to each other. A star marks what is adsorbed. Energies are electronic, with no zero-point energy unless they say so. PET-MAD ran with D3 dispersion. The slab is Mo100, with its lowest 50 atoms held, in a cell of 1.75 nm² by 25 Å, with a dipole correction. Its k-mesh is 2×2 shifted for structures and 3×3 for energies, which are extrapolated from a Gaussian smearing of 0.2 eV. Each energy had a search for lower electronic states. rev-vdW-DF2's also tested for a magnet, and the other methods have spin only where it found one. In a bond or a structure the slab's atoms are marked (s) and the layer's (l), and z is from the slab's highest atom under the layer alone. Atoms count as bonded within 1.22 times the sum of their covalent radii plus 0.1 Å, and hollows of different stacking aren't told apart. Wavenumbers are with the slab held still, so by the reduced mass the stretch of a bond to one of its atoms is too low, by up to about half where that atom is much the lighter. The layer is held still too, so the stretch of a heavy atom's bond to one of its light atoms can be several times too low. The layer's copies are spectators, and whatever the equation names is added to them. Every structure has that same count, which stay whole on the slab but are arranged anew, and its energy is taken against the layer alone, as its own search arranged it, which needn't be the lowest way. What is added can squeeze the spectators into the rest of a small cell, which can cost more than on a wide face at this coverage. Only a metal atom that is added, bare or in a complex, may bond to spectators, and not if one of its ligands is their like. Any other bond to one counts as another species, and so as another step. Whether such a layer would form, or last at a process's temperature, isn't tested here. Each reactant and product is at its lowest found, in a cell of its own with the whole layer.", "the_layer_alone_in_rev-vdW-DF2": {"copies_by_their_bonds": {"N to 3 Mo": 5}}, "search": "The learned potential PET-MAD began 18 scans and 40 guesses with the bonds half made, tried tops in 112 further arrangements of the spectators, and refined the lowest. DFT tried 3 of its lowest paths, and a lower one may exist. Moves between sites, of the spectators too, are taken to be faster than the step.", "known_errors": ["Against 15 barriers of small molecules on Ru, Rh, Ir and NiAl, derived from measurements (three are those of functionals that match molecular beams, one of them RPBE), the mean absolute error was 0.41 eV (46% of the mean size) in rev-vdW-DF2, 0.50 (55%) in r²SCAN+rVV10, 0.35 (39%) in optB88-vdW and 0.16 (18%) in RPBE. On average rev-vdW-DF2 put the 7 from the gas 0.56 eV (77%) too low, the 5 splittings on the surface 0.29 eV (31%) too low and the 3 recombinations 0.28 eV (22%) too high. In rev-vdW-DF2, 29 differences between them of over 0.2 eV (0.87 on average) were 58% off, and 86% had the right sign. So rev-vdW-DF2 missed our pass mark (0.2 eV and 25%, with differences under 50% off and 85% right in sign). RPBE met it. Trends between faces are barely tested. No measured case had a halogen, a precursor or a large ligand, or was on Mo or a silicide.", "That check is of clean faces. Among spectators only two values were checked, water's binding among O on Ru and CO's barrier to burning among O on Rh (with 0.44 of a layer, against the measured 0.5), and the mean absolute error was 0.18 eV (20% of the mean size) in rev-vdW-DF2, 0.33 (37%) in r²SCAN+rVV10, 0.18 (21%) in optB88-vdW and 0.27 (30%) in RPBE. These are too few for a pass.", "A lower arrangement may exist. A fragment that is no step's reactant has seldom had such a start.", "Of 161 random states and tops on covered faces, a search twice as long from another seed found one lower by over 0.1 eV for 29 (18%), by 1.12 eV at most, and only a higher one for 25. It found one for 1 of the 2 that had none.", "In 14 random cases with no spin in the narrower cells, VASP's r²SCAN+rVV10 gave the saddles' heights over their two ends within 0.008 eV of this program's on average (1.0% of their mean size), and 0.04 eV at worst."], "outcome": "The top is a saddle that was converged on DFT's forces, with a negative curvature along its mode. DFT relaxations from its two sides gave the structures before and after it. Those could stop at 0.05 eV/Å, so either may be a shelf and no true minimum.", "top_above_the_reactants_eV": {"covered": {"rev-vdW-DF2": 1.2, "r²SCAN+rVV10": 1.11, "optB88-vdW": 1.12, "RPBE": 1.21, "range": "0.10 eV, 9% of their mean size (0.09 eV without RPBE)"}, "clean": {"rev-vdW-DF2": 1.03, "r²SCAN+rVV10": 1.15, "optB88-vdW": 1.02, "RPBE": 1.25}}, "top_above_the_free_molecule_eV": {"covered": {"rev-vdW-DF2": 0.72, "r²SCAN+rVV10": 0.54, "optB88-vdW": 0.57, "RPBE": 1.68, "range": "1.14 eV, 130% of their mean size (0.18 eV without RPBE)", "signs": "agree"}, "clean": {"rev-vdW-DF2": 0.19, "r²SCAN+rVV10": 0.19, "optB88-vdW": 0.15, "RPBE": 0.98}}, "top_above_the_products_eV": {"covered": {"rev-vdW-DF2": 3.31, "r²SCAN+rVV10": 3.43, "optB88-vdW": 3.18, "RPBE": 2.94, "range": "0.49 eV, 15% of their mean size (0.25 eV without RPBE)"}, "clean": {"rev-vdW-DF2": 2.99, "r²SCAN+rVV10": 3.33, "optB88-vdW": 2.93, "RPBE": 2.82}}, "reaction_energy_eV": {"covered": {"rev-vdW-DF2": -2.11, "r²SCAN+rVV10": -2.32, "optB88-vdW": -2.06, "RPBE": -1.73, "range": "0.59 eV, 29% of their mean size (0.26 eV without RPBE)", "signs": "agree"}, "clean": {"rev-vdW-DF2": -1.97, "r²SCAN+rVV10": -2.18, "optB88-vdW": -1.91, "RPBE": -1.57}}, "rise_of_the_top_from_the_clean_face_eV": {"rev-vdW-DF2": 0.54, "r²SCAN+rVV10": 0.35, "optB88-vdW": 0.43, "RPBE": 0.71, "range": "0.36 eV, 71% of their mean size (0.19 eV without RPBE)", "signs": "agree"}, "rates": {"about": "By transition-state theory, at kT/h over the highest in free energy of the top and the two sides, with no tunnelling, diffusion or count of equivalent paths. Where two fragments meet, a constant is per site, and is to be multiplied by both coverages. The adsorbate's atoms vibrate harmonically on a rigid slab, with imaginary modes and those under 50 cm⁻¹ raised to that, which understates the entropy of what is loosely bound. They leave out the layer's own vibrations and the entropy of its arrangements.", "°C": [200, 300, 400], "forward": {"rev-vdW-DF2_zero_point_change_to_the_top_eV": -0.16, "rev-vdW-DF2_prefactor_over_the_top_at_300_°C_per_s": "2.1e+13", "log10_rate_constant_per_s": {"rev-vdW-DF2": [2.1, 4.2, 5.6], "r²SCAN+rVV10": [3.0, 4.9, 6.3], "optB88-vdW": [2.9, 4.8, 6.2], "RPBE": [2.0, 4.1, 5.6], "range": [1.0, 0.8, 0.7], "range_without_RPBE": [0.9, 0.7, 0.7]}}, "backward": {"rev-vdW-DF2_zero_point_change_to_the_top_eV": -0.02, "rev-vdW-DF2_prefactor_over_the_top_at_300_°C_per_s": "1.7e+14", "log10_rate_constant_per_s": {"rev-vdW-DF2": [-20.9, -14.7, -10.3], "r²SCAN+rVV10": [-22.2, -15.7, -11.2], "optB88-vdW": [-19.6, -13.6, -9.4], "RPBE": [-17.0, -11.5, -7.6], "range": [5.2, 4.2, 3.6], "range_without_RPBE": [2.6, 2.1, 1.8]}}, "from_the_gas": {"about": "Of an ideal gas that is trapped at every collision, and then either leaves or takes this step, on 15 sites a nm². It assumes a free way to where the path begins, which may be a ready hole in the layer, so the real chance may be orders of magnitude lower.", "collisions_per_site_and_s_at_10_Pa": [14000.0, 13000.0, 12000.0], "log10_chance_per_collision_if_the_way_in_is_free": {"rev-vdW-DF2": [-9.9, -8.6, -7.6], "r²SCAN+rVV10": [-8.0, -7.0, -6.2], "optB88-vdW": [-8.3, -7.3, -6.5], "RPBE": [-20.2, -17.1, -14.8], "range": [12.2, 10.1, 8.6], "range_without_RPBE": [1.9, 1.6, 1.4]}}}, "in_rev-vdW-DF2": {"apart": {"CH3OH*": "O to 1 Mo", "CH3*": "C to 3 Mo", "OH*": "O to 3 Mo"}, "along_the_path": {"before": {"eV_against_the_top_on_the_structures_mesh": -1.17, "parting_C1–O5_Å": 1.44, "bonded": "O to 1 Mo"}, "top": {"eV_against_the_top_on_the_structures_mesh": 0.0, "parting_C1–O5_Å": 2.22, "bonded": "O to 2 Mo"}, "after": {"eV_against_the_top_on_the_structures_mesh": -2.52, "parting_C1–O5_Å": 3.09, "bonded": "C to 3 Mo; H to 1 Mo; O to 2 Mo"}}, "at_the_top": {"bonds_to_the_slab_Å": {"O5–Mo(s)": [2.12, 2.34]}, "own_bonds_Å": {"C1–H2": 1.09, "C1–H3": 1.09, "C1–H4": 1.09, "O5–H6": 0.98}, "bader_charge_e": -0.53, "bader_charges_e": {"C1": -0.05, "H2": 0.03, "H3": 0.02, "H4": 0.03, "O5": -1.09, "H6": 0.53}, "work_function_eV": {"the_layer_alone": 3.5, "with_it": 3.53}, "moment_of_the_cell_μB": 0.74, "wavenumbers_cm-1": "258i 80 113 134 144 208 383 442 492 634 695 768 1351 1361 3013 3182 3194 3509", "to_the_nearest_spectators_Å": ["H6–H(l) 1.76", "O5–H(l) 2.42", "H4–H(l) 2.53"], "structure_Å": "C1 0.00 0.00 3.49; H2 0.77 0.15 4.24; H3 -0.82 0.72 3.43; H4 -0.16 -1.00 3.09; O5 1.14 0.78 1.75; H6 1.00 1.69 2.08; Mo(s) 0.03 0.74 -0.06; Mo(s) 2.73 0.71 0.04; H(l) 1.66 2.88 3.19; H(l) 2.96 1.21 3.28; H(l) -0.30 -3.52 3.06"}}, "notes": ["Some of the clean face's values are from a cell of another width.", "The top's structure and vibrations were found without spin. Its single point has spin, which lowers it by 0.12 eV in rev-vdW-DF2.", "In RPBE the reactant lies above the free molecule at this structure, so barriers and rates from that state mean little there."], "doubts": ["Some of these results are doubtful; see the notes after them."], "notes_on_the_results": {"doubts": ["The top has a force of 0.70 eV/Å in the run that gave its energy."]}, "run_times": ["a search for a fragment's layers with the learned potential PET-MAD (226 atoms): 4,236 s on 16 vCPUs (AMD EPYC).", "anneals by molecular dynamics, and relaxations with a learned potential, and not DFT (170 atoms): 142 s on one shared H100.", "relaxations with a learned potential, and not DFT (170 atoms): 2 s on one shared H100.", "rev-vdW-DF2 relaxation of a slab in our DFT code, 4 runs (170 atoms): 277 to 563 s each on 16 vCPUs (AMD EPYC).", "a run of our DFT code that needed more memory, 3 runs (170 to 176 atoms): 297 to 6,991 s each on 16 vCPUs (AMD EPYC, Intel Xeon).", "rev-vdW-DF2 single point on a slab in our DFT code, with a search for lower electronic states, 2 runs (170 to 176 atoms): 303 to 560 s each on 32 vCPUs (AMD EPYC).", "a search for a fragment's poses with the learned potential PET-MAD (106 atoms): 229 s on 16 vCPUs (AMD EPYC).", "a search for a step's saddles with the learned potential PET-MAD, 2 runs (106 to 176 atoms): 2,174 to 5,576 s each on 16 vCPUs (AMD EPYC).", "a search for a fragment's poses among spectators with the learned potential PET-MAD (176 atoms): 654 s on 16 vCPUs (AMD EPYC).", "rev-vdW-DF2 search for a saddle and its ends in our DFT code, with the learned potential PET-MAD choosing the steps (176 atoms): 14,678 s on 16 vCPUs (AMD EPYC).", "r²SCAN+rVV10 single point on a slab in our DFT code, with a search for lower electronic states (170 atoms): 345 s on 16 vCPUs (AMD EPYC).", "optB88-vdW single point on a slab in our DFT code, with a search for lower electronic states (170 atoms): 108 s on 16 vCPUs (AMD EPYC).", "RPBE single point on a slab in our DFT code, with a search for lower electronic states (170 atoms): 95 s on 16 vCPUs (AMD EPYC).", "rev-vdW-DF2 single point on a slab in our DFT code, with a search for lower electronic states (170 atoms): 82 s on 16 vCPUs (AMD EPYC).", "r²SCAN+rVV10 single point on a slab in our DFT code, with a search for lower electronic states (176 atoms): 369 s on 32 vCPUs (AMD EPYC).", "optB88-vdW single point on a slab in our DFT code, with a search for lower electronic states (176 atoms): 249 s on 32 vCPUs (AMD EPYC).", "RPBE single point on a slab in our DFT code, with a search for lower electronic states (176 atoms): 265 s on 32 vCPUs (AMD EPYC).", "rev-vdW-DF2 force constants of an adsorbate by finite differences in our DFT code (176 atoms): 1,344 s on 16 vCPUs (AMD EPYC).", "rev-vdW-DF2 search for a saddle and its ends in our DFT code, with the learned potential PET-MAD choosing the steps (176 atoms): 15,130 s on 32 vCPUs (AMD EPYC)."]}